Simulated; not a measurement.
{"material": "amorphous SiO₂/largely crystalline HfO₂ with an oxide layer of 50% Dy and 50% In, at 3.6×10¹⁴ cations/cm²", "family": "thinner and thicker dipole layers between amorphous silica and largely crystalline hafnia", "design": {"dopant": "Dy", "codopant": "In", "share": 50, "cations": 4}, "added_cations_1e14_per_cm2": {"Dy": 1.81, "In": 1.81}, "method": "Learned potentials made this structure. NEP89 quenched the two films, and PET-MAD relaxed them, and then, with every mass set to 25 u, melted the middle of the stack at 5000 K, held it at 3200 K for 4.5 ps, cooled it to 1400 K in 9 ps and then to 100 K, and relaxed it. r²SCAN in our DFT code at 500 eV (PAW, Γ point, dipole correction) then relaxed it for up to 12 steps, towards 0.12 eV/Å. Atoms tagged 0 stayed where the potentials put them, and those tagged 2 moved as one body. The undoped stacks' and crystalline oxides' values were calculated beforehand in our DFT code, with the same PAW files. A threshold shift is the vacuum step of a blank, which is the same stack with a layer of HfO₂, less this stack's. The learned potential is poor for open 4f shells, so it melted Y in place of Dy, and only the DFT relaxation tells the two apart. There Dy is trivalent, with its 4f electrons held in the core, so their levels are left out of the gap. The blank's layer has as many cations as this one. What HSE06 adds to the blank is taken from a blank with eight. No cell was tested for whether bonds still join the silica to the hafnia.", "check_against_measurements": "At this dose the method failed its check. With La, Al and Y, mean shifts from the blank were 0.165 V off, where predicting no shift gives 0.166, though the three came out in the measured order. From the stack with no layer, which wasn't the check's zero, they were 0.05 V off. The measured values were interpolated or scaled from other doses, and the other elements and quantities are unchecked at this one. Measured with Dy alone, in other stacks: about −0.25 V from a 1 nm cap, of which an unknown share reached the interface (Van Elshocht et al., Journal of Vacuum Science and Technology B 27, 209, 2009). No measured shift was compared for In.", "limits": "There is no silicon channel, gate metal or fixed charge, and the layer was put at the interface by hand. The potentials have no explicit long-range electrostatics. PET-MAD's energies favour large dipoles more than r²SCAN's do, so it probably exaggerates differences between layers. The slab's free faces can set its gap. The melt's height is fixed by an assumed volume for each oxide, which the added thickness mostly repeats.", "note": "This is one small glass. Its step scatters from glass to glass by 0.6 to 1.2 V, depending on the layer, so only the mean of many is a prediction. A state's shares are as our DFT code divides it among the atoms, and another division would give other shares.", "caution": "Some of these results are doubtful; see the notes after them.", "zero_of_the_shifts": "The blank only adds HfO₂ to HfO₂, which should shift nothing, yet its vacuum step lies 0.21 ± 0.05 V from that of the stack with no layer, for an unknown cause. So the zero of these shifts is unsure by about that much, and those from the blank were mostly more negative than the measured ones. This layer's mean shift is negative from the blank and positive from the stack with no layer, so the calculation doesn't show which way it moves a threshold.", "threshold_shift_of_all_cells_V": {"mean": -0.118, "standard_error": 0.064, "cells": 128, "mean_from_the_stack_with_no_layer": 0.095}, "r2SCAN": {"vacuum_step_hafnia_less_silica_eV": -0.491, "slab_gap_eV": 3.557, "highest_filled_state_shares": {"Si": 0.0, "O": 0.95, "Hf": 0.05, "Dy": 0.0, "In": 0.0}, "lowest_empty_state_shares": {"Si": 0.02, "O": 0.56, "Hf": 0.11, "Dy": 0.02, "In": 0.28}, "threshold_shift_V": -0.856, "largest_force_left_eV_per_angstrom": 0.109, "dopants": {"Dy": {"effective_coordination_number": 4.08, "oxygen_bond_angstrom": 2.232, "share_of_its_oxygens_on_Si": 0.5, "share_of_its_oxygens_on_Hf": 0.62}, "In": {"effective_coordination_number": 4.74, "oxygen_bond_angstrom": 2.129, "share_of_its_oxygens_on_Si": 0.4, "share_of_its_oxygens_on_Hf": 0.7}}, "Si_O_Si_bridges": 41, "oxygens_on_one_Si": 14, "O_O_bonds": 0}, "structure_from_the_learned_potentials": {"cell_angstrom": [10.5, 10.5, 28.0], "elements": "Si O Si O O Si Si O Si O O O O Si O Si O O O O Si O Si O O Si Si Si O O O O Si O O Si O O O Si O O O Si O Si O O O O O O O Si Si O O O O O O O Si Si Si O Si O O Si O O Hf Hf Hf Hf Hf O O O Hf Hf O Hf Hf O O O O O O Hf O O O O O O Hf Hf O Hf O O O O O O Hf O O O Hf O Hf O Hf Hf O O O O O Hf O Hf O O O O O Hf Hf O Hf Hf O O O O O O O O O Dy O In O Dy O O In O", "tags": "1111001010010000000001011110000101010010101000101011001100011111111100112221222221112211211212121111121211121212221211212212121212211221211121221111111111", "positions_angstrom": [[7.09, 4.8, 9.093], [1.988, 2.79, 11.457], [9.085, 0.524, 11.404], [9.539, 0.375, 17.622], [0.617, 8.298, 5.795], [5.634, 7.336, 8.476], [5.368, 6.016, 10.908], [6.863, 6.361, 8.925], [6.834, 10.094, 15.668], [8.092, 10.269, 7.871], [0.619, 5.64, 5.931], [4.965, 7.354, 9.983], [3.835, 1.949, 5.305], [0.667, 4.243, 6.761], [4.625, 6.351, 7.65], [8.202, 0.136, 6.277], [4.425, 3.103, 7.546], [7.179, 9.641, 5.465], [0.771, 4.534, 8.359], [8.822, 2.155, 8.506], [4.677, 1.736, 8.385], [5.78, 4.6, 10.094], [8.435, 2.931, 7.139], [2.126, 10.036, 10.232], [6.876, 6.399, 11.665], [2.689, 8.931, 14.232], [2.526, 2.869, 9.943], [1.352, 7.004, 6.391], [7.817, 1.752, 6.154], [5.42, 7.312, 5.303], [9.778, 3.491, 6.439], [10.216, 0.367, 10.235], [3.579, 0.453, 5.948], [8.062, 4.294, 12.552], [2.006, 3.444, 6.328], [1.759, 9.567, 11.745], [9.753, 10.49, 5.797], [1.272, 7.04, 8.024], [2.981, 8.891, 12.611], [5.799, 8.831, 5.87], [1.111, 0.261, 12.67], [2.869, 7.014, 5.842], [0.104, 1.317, 14.805], [7.788, 0.97, 8.92], [6.238, 1.427, 8.709], [0.658, 9.84, 6.293], [8.427, 4.782, 10.04], [2.009, 0.063, 5.738], [1.076, 6.105, 10.509], [0.725, 9.852, 7.902], [7.761, 0.568, 10.477], [7.275, 9.187, 17.001], [3.978, 0.544, 7.526], [3.627, 3.347, 6.151], [0.546, 6.793, 11.839], [1.538, 1.847, 9.006], [5.976, 8.555, 7.463], [4.214, 4.76, 5.552], [7.401, 4.099, 7.662], [8.985, 9.839, 12.494], [6.315, 9.041, 14.569], [3.949, 2.073, 9.792], [8.256, 5.467, 11.492], [1.621, 5.658, 9.087], [9.016, 3.206, 13.278], [1.056, 8.73, 14.436], [1.034, 0.301, 9.263], [9.43, 6.471, 11.987], [4.566, 9.791, 5.387], [4.319, 6.324, 6.047], [9.147, 1.896, 12.3], [2.785, 4.497, 9.512], [6.882, 4.377, 21.165], [9.47, 2.624, 22.263], [4.219, 9.626, 22.256], [2.708, 7.76, 17.201], [9.472, 9.624, 22.261], [8.323, 0.878, 22.689], [5.473, 6.125, 20.68], [2.751, 6.126, 20.876], [1.636, 4.377, 21.167], [5.619, 5.964, 18.436], [4.187, 9.174, 17.754], [1.79, 2.673, 18.381], [9.469, 6.123, 22.263], [5.513, 4.38, 22.64], [9.643, 8.027, 18.335], [1.498, 4.535, 19.029], [0.263, 7.879, 22.629], [3.794, 6.344, 17.987], [5.826, 5.303, 14.417], [1.636, 7.878, 21.16], [8.317, 3.1, 14.741], [8.321, 4.377, 22.691], [9.188, 8.332, 15.236], [0.262, 4.372, 22.637], [0.649, 8.376, 11.629], [1.716, 9.611, 17.024], [9.97, 10.023, 14.201], [1.455, 2.345, 13.326], [3.183, 10.393, 14.699], [6.885, 7.872, 21.161], [8.192, 0.368, 15.185], [2.748, 2.629, 20.879], [7.554, 2.806, 17.081], [0.431, 2.792, 17.051], [6.551, 4.314, 19.127], [0.224, 2.619, 20.681], [5.859, 2.662, 18.206], [8.003, 6.123, 20.869], [6.616, 7.745, 19.021], [5.47, 2.635, 20.68], [6.886, 0.877, 21.162], [2.748, 9.628, 20.868], [0.341, 9.716, 18.486], [5.512, 0.878, 22.628], [9.275, 1.872, 16.37], [5.946, 9.589, 18.5], [8.322, 7.87, 22.689], [9.075, 5.615, 17.689], [7.998, 2.629, 20.875], [3.072, 7.881, 22.686], [1.484, 0.856, 19.093], [4.219, 2.628, 22.266], [1.568, 7.81, 18.983], [1.633, 0.877, 21.162], [6.569, 0.9, 19.037], [3.072, 0.875, 22.687], [8.495, 5.982, 15.078], [0.221, 9.628, 20.676], [5.513, 7.877, 22.632], [8.37, 7.404, 16.922], [7.061, 4.527, 15.817], [3.072, 4.38, 22.697], [4.221, 6.128, 22.265], [0.242, 6.142, 18.539], [5.472, 9.623, 20.673], [5.724, 0.533, 16.462], [0.027, 3.727, 13.436], [3.688, 2.119, 17.771], [0.228, 6.122, 20.682], [2.802, 3.398, 14.21], [0.262, 0.872, 22.635], [7.995, 9.624, 20.879], [6.611, 6.441, 16.724], [6.934, 7.132, 13.903], [1.1, 6.502, 16.646], [0.072, 6.718, 14.839], [5.383, 4.217, 16.953], [3.582, 5.372, 13.978], [4.303, 5.841, 12.058], [3.287, 7.641, 15.09], [3.534, 0.385, 16.604], [1.266, 6.246, 13.2]]}, "structure_after_r2SCAN": {"cell_angstrom": [10.5, 10.5, 28.0], "elements": "Si O Si O O Si Si O Si O O O O Si O Si O O O O Si O Si O O Si Si Si O O O O Si O O Si O O O Si O O O Si O Si O O O O O O O Si Si O O O O O O O Si Si Si O Si O O Si O O Hf Hf Hf Hf Hf O O O Hf Hf O Hf Hf O O O O O O Hf O O O O O O Hf Hf O Hf O O O O O O Hf O O O Hf O Hf O Hf Hf O O O O O Hf O Hf O O O O O Hf Hf O Hf Hf O O O O O O O O O Dy O In O Dy O O In O", "tags": "1111001010010000000001011110000101010010101000101011001100011111111100112221222221112211211212121111121211121212221211212212121212211221211121221111111111", "positions_angstrom": [[7.157, 4.814, 9.097], [2.065, 2.804, 11.417], [9.162, 0.512, 11.378], [9.915, 0.426, 17.564], [0.617, 8.298, 5.795], [5.634, 7.336, 8.476], [5.489, 6.026, 10.92], [6.863, 6.361, 8.925], [7.168, 10.141, 15.609], [8.092, 10.269, 7.871], [0.619, 5.64, 5.931], [5.011, 7.356, 9.998], [3.835, 1.949, 5.305], [0.667, 4.243, 6.761], [4.625, 6.351, 7.65], [8.202, 0.136, 6.277], [4.425, 3.103, 7.546], [7.179, 9.641, 5.465], [0.771, 4.534, 8.359], [8.822, 2.155, 8.506], [4.677, 1.736, 8.385], [5.896, 4.58, 10.136], [8.435, 2.931, 7.139], [2.217, 10.044, 10.166], [7.007, 6.428, 11.634], [2.956, 8.994, 14.166], [2.565, 2.892, 9.905], [1.352, 7.004, 6.391], [7.817, 1.752, 6.154], [5.42, 7.312, 5.303], [9.778, 3.491, 6.439], [10.29, 0.376, 10.212], [3.579, 0.453, 5.948], [8.26, 4.304, 12.475], [2.006, 3.444, 6.328], [1.918, 9.585, 11.698], [9.753, 10.49, 5.797], [1.272, 7.04, 8.024], [3.172, 8.945, 12.53], [5.799, 8.831, 5.87], [1.288, 0.286, 12.619], [2.869, 7.014, 5.842], [0.409, 1.363, 14.751], [7.788, 0.97, 8.92], [6.238, 1.427, 8.709], [0.658, 9.84, 6.293], [8.544, 4.868, 9.97], [2.009, 0.063, 5.738], [1.082, 6.106, 10.489], [0.725, 9.852, 7.902], [7.82, 0.543, 10.467], [7.618, 9.236, 16.937], [3.978, 0.544, 7.526], [3.627, 3.347, 6.151], [0.659, 6.822, 11.841], [1.589, 1.858, 8.962], [5.976, 8.555, 7.463], [4.214, 4.76, 5.552], [7.401, 4.099, 7.662], [9.128, 9.826, 12.471], [6.647, 9.089, 14.514], [3.983, 2.082, 9.795], [8.385, 5.507, 11.444], [1.629, 5.661, 9.073], [9.219, 3.216, 13.198], [1.329, 8.788, 14.427], [1.091, 0.311, 9.24], [9.514, 6.55, 12.001], [4.566, 9.791, 5.387], [4.319, 6.324, 6.047], [9.245, 1.878, 12.265], [2.813, 4.517, 9.467], [7.279, 4.417, 21.102], [9.866, 2.664, 22.201], [4.616, 9.666, 22.194], [3.089, 7.825, 17.146], [9.868, 9.664, 22.198], [8.72, 0.917, 22.626], [5.87, 6.165, 20.618], [3.148, 6.166, 20.813], [2.032, 4.417, 21.105], [5.995, 6.005, 18.395], [4.563, 9.237, 17.682], [2.154, 2.721, 18.319], [9.866, 6.163, 22.2], [5.91, 4.42, 22.577], [10.049, 8.096, 18.254], [1.88, 4.576, 18.971], [0.66, 7.919, 22.567], [4.189, 6.399, 17.885], [6.236, 5.478, 14.335], [2.033, 7.917, 21.097], [8.566, 3.12, 14.676], [8.718, 4.417, 22.629], [9.413, 8.336, 15.088], [0.659, 4.412, 22.575], [0.795, 8.403, 11.621], [2.091, 9.664, 16.96], [10.245, 10.078, 14.113], [1.711, 2.405, 13.328], [3.48, 10.454, 14.608], [7.282, 7.912, 21.099], [8.531, 0.417, 15.146], [3.145, 2.669, 20.817], [7.934, 2.865, 17.05], [0.805, 2.841, 16.976], [6.921, 4.352, 19.059], [0.621, 2.659, 20.619], [6.236, 2.701, 18.134], [8.4, 6.163, 20.807], [7.024, 7.789, 18.954], [5.867, 2.675, 20.618], [7.283, 0.917, 21.099], [3.145, 9.668, 20.806], [0.732, 9.777, 18.426], [5.909, 0.918, 22.566], [9.621, 1.922, 16.334], [6.31, 9.628, 18.453], [8.719, 7.91, 22.626], [9.446, 5.688, 17.701], [8.395, 2.668, 20.812], [3.469, 7.92, 22.624], [1.871, 0.902, 19.032], [4.616, 2.668, 22.203], [1.972, 7.863, 18.921], [2.03, 0.916, 21.099], [6.941, 0.937, 18.97], [3.469, 0.915, 22.625], [8.89, 5.97, 15.102], [0.618, 9.668, 20.613], [5.91, 7.917, 22.57], [8.72, 7.452, 16.91], [7.393, 4.59, 15.731], [3.469, 4.42, 22.634], [4.618, 6.167, 22.203], [0.63, 6.192, 18.495], [5.868, 9.662, 20.61], [6.067, 0.606, 16.372], [0.234, 3.726, 13.327], [4.048, 2.167, 17.708], [0.625, 6.162, 20.62], [3.061, 3.49, 14.168], [0.659, 0.912, 22.573], [8.392, 9.664, 20.817], [6.99, 6.464, 16.708], [7.511, 7.282, 13.824], [1.499, 6.531, 16.61], [0.415, 6.748, 14.859], [5.727, 4.247, 16.872], [3.998, 5.427, 14.055], [4.425, 5.808, 12.057], [3.584, 7.705, 15.006], [3.897, 0.443, 16.514], [1.431, 6.275, 13.149]]}, "notes_on_the_results": {"known_limit": "Where our DFT code holds a lanthanide's 4f shell in the core, it uses pslibrary's PAW files with an added f projector. That projector was set by agreement with VASP, so a repeat in VASP isn't wholly independent. "}, "run_times": ["melt and quench of 2 cells with the learned potential PET-MAD, 64 runs (154 atoms): 1,740 to 5,097 s each on 4 vCPUs (AMD EPYC, Intel Xeon).", "r²SCAN relaxation in our DFT code, 128 runs (154 atoms): 79 to 1,364 s each on 16 vCPUs (AMD EPYC, Intel Xeon).", "HSE06 single point in our DFT code, 4 runs (154 atoms): 399 to 471 s each on 16 vCPUs (AMD EPYC)."]}